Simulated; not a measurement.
{"formula": "KMnTeO6", "space_group": "P312", "property": "effective masses", "method": {"name": "r²SCAN without spin–orbit coupling or phonons, as the bare bands' conductivity masses, averaged over each edge's carriers at 300 K", "program": "The DFT code and BoltzTraP2 26.3.1", "known_error": "We have no test on magnets, whose masses depend strongly on the functional."}, "notes": ["A carrier's mass is the harmonic mean over directions.", "The distance to the next band is the least at one k-point, among the states within 0.1 eV of the edge.", "The masses are averaged over magnetic domains.", "A density-of-states mass is that of one band with both spins which would hold as many carriers.", "The moments are held in their order, which a real crystal may have lost at 300 K. Another order, even of nearly the same energy, can halve or double a heavy mass.", "Coordinates of k are in the reciprocal axes of the conventional cell.", "The remaining notes are on the crystal's structure and ground state.", "r²SCAN can choose the wrong magnetic order, or give one to a crystal that really has none."], "caution": "Some of these results are doubtful; see the notes after them.", "values": {"electron_mass_mₑ": 2.6, "electron_masses_by_direction_mₑ": {"in the ab plane": 1.8, "along c": 16}, "electron_density_of_states_mass_mₑ": 3.1, "effective_density_of_conduction_states_at_300_K_per_cm3": 1.4e+20, "conduction_bottom_at": "near k = (0.3, 0, 0)", "distance_to_the_next_conduction_band_of_its_spin_eV": 2.48, "distance_to_the_conduction_bottom_of_the_other_spin_eV": 1.6, "hole_mass_mₑ": 2.2, "hole_masses_by_direction_mₑ": {"in the ab plane": 1.6, "along c": 21}, "hole_density_of_states_mass_mₑ": 2.1, "effective_density_of_valence_states_at_300_K_per_cm3": 7.6e+19, "valence_top_at": "M", "distance_to_the_next_valence_band_of_its_spin_eV": 0.36, "distance_to_the_valence_top_of_the_other_spin_eV": 0.58}, "structure": {"cell": {"a": 5.052, "c": 6.012}, "sites": [["K", "1a", 0, 0, 0], ["Mn", "1d", "1/3", "2/3", 0.5], ["Te", "1f", "2/3", "1/3", 0.5], ["O", "6l", 0.0104, 0.3939, 0.6791]], "relaxed_in": "r²SCAN", "starting_structure": "a calculated one from the Alexandria database"}, "ground_state": {"method": "r²SCAN", "program": "dft", "energy_above_hull_meV_per_atom": 93, "magnetic_order": "ferromagnetic", "kind_of_order_is_decided_in_this_method": false}, "notes_on_the_results": {"notes": ["The gap of these bands, 0.19 eV, is well under HSE06's, 1.20, but HSE06 can overstate the gaps of such compounds, so either may be the nearer.", "The real crystal may be a metal, without these band edges.", "The remaining notes are on the crystal's structure and ground state.", "The magnetic order is undecided, since the lowest states are too close to rank with confidence.", "A distortion to a lower symmetry strains the crystal by up to 2.1% and shifts atoms by up to 0.07 Å, which is averaged out in the structure that is given.", "Without a U, the gap in r²SCAN of a compound with moments on an open d shell can be several times too narrow."]}, "run_times": {"this_property": ["r²SCAN single point with band energies, 6 runs (9 atoms, 288 k-points, spin-polarised): from 13 s (bands at 1 k-point) to 36 s (bands at 320 k-points) on 16 vCPUs, summing to 2.2 min.", "BoltzTraP2, band interpolation and Boltzmann transport (9 atoms, 3 bands, 476 irreducible k-points): 6 s on 4 vCPUs (AMD EPYC).", "Together these used 36 vCPU-minutes."]}}